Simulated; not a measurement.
{"material": "amorphous Zr₉₅Lu₅ oxide", "family": "amorphous high-κ oxides", "design": {"base": "Zr", "second": "Lu", "second_percent": 5, "third": null, "third_percent": 0, "fourth": null, "fourth_percent": 0, "nitrogen": 0}, "nominal_atomic_percent": {"Lu": 1.68, "O": 66.39, "Zr": 31.93}, "method": "One cell of this glass, which learned potentials quenched from the melt and DFT then relaxed. One cell's values scatter about the glass's. Springs kept the hot anions from pairing. So fast a quench leaves more disorder than a real glass has, and the composition may really crystallise or unmix. VASP then calculated the cells in r²SCAN+rVV10 at one k-point, without spin. A cell counts as relaxed if no force is over 0.15 eV/Å. A learned potential proposes how the ions follow a strain or a field, and directions in which it slides are pinned. That can leave one cell's modulus a fifth too high. The moduli are Voigt's averages, an upper bound. Neighbours are counted within 1.32 times the cation's usual distance to its three nearest anions, and their means are over the cations. The mean bond length averages each kind of bond's median. The formation energy is from the elements' crystals and molecules, whose runs had their own cutoff and k-meshes, with no correction. The electrons' responses are plain r²SCAN's. The spectrum is of independent electrons on a finer mesh, with the empty bands raised by HSE06's shift. Tauc's line is fitted where α is 30,000 to 200,000 per cm, and no gap is given where it ends well below the cells' lowest transitions. The index is at 633 nm, from ε∞ in a finite field, with that spectrum's dispersion.", "check_against_measurements": {"summary": "Against measurements on dense films and bulk glasses of oxides and oxynitrides, this method's mean error, and its root-mean-square error in a change, were: density 1% low and 5% (45 cases); Young's modulus 18% low and 21% (29 cases); index 1% high and 3% (34 cases); dielectric constant κ 3% low and 37% (76 cases); Tauc gap 13% low and 23% (31 cases, and 1 with no value). Over amorphous materials of all sorts, they were 1% high and 2% for 50 bond lengths, and 1% high and 13% for 53 coordination numbers. No formation energy or thermal conductivity was compared.", "properties": {"density": {"bar": "met", "least_change_taken_as_resolved": "12%"}, "Young's modulus": {"bar": "missed, with an error in a change of 21% (23% among films), against a bar of 11% and 64% for predicting no change", "least_change_taken_as_resolved": "26%"}, "refractive index": {"bar": "missed, with an error in a change of 4.1% among films, against a bar of 3.5% and 19% for predicting no change", "least_change_taken_as_resolved": "7%"}, "dielectric constant κ": {"bar": "missed, with an error in a change of 37% (45% among films), against a bar of 15% and 90% for predicting no change", "least_change_taken_as_resolved": "57%"}, "Tauc gap": {"bar": "missed, with an error in a change of 23%, against a bar of 9% and 39% for predicting no change", "least_change_taken_as_resolved": "26%"}, "mean bond length": {"bar": "missed, with an error in a change of 2.7% among films, against a bar of 2% and 22% for predicting no change", "least_change_taken_as_resolved": "4%"}, "mean coordination number": {"bar": "missed, with an error in a change of 13% (15% among films), against a bar of 10% and 69% for predicting no change", "least_change_taken_as_resolved": "17%"}}}, "known_limit": "In the comparison with measurements, five of nine films with much La or Zr had a calculated κ of 1.6 to 1.8 times the measured one, though two of LaLuO₃ had a third too little. So a rise in κ that comes from adding either may not be real.", "atoms_in_the_cell": {"Lu": 2, "O": 67, "Zr": 32}, "density_g_per_cm3": 5.978, "youngs_modulus_gpa": 143.094, "mean_coordination": 6.824, "mean_bond_length_angstrom": 2.156, "formation_energy_ev_per_atom": -3.69, "static_dielectric_constant": 25.549, "refractive_index": 2.23, "tauc_gap_ev": 5.075, "bulk_modulus_gpa": 145.957, "shear_modulus_gpa": 53.529, "electronic_dielectric_constant": 4.798, "hse06_gap_between_levels_at_gamma_ev": 5.007, "failures": [], "structure_from_the_learned_potential": {"cubic_cell_side_angstrom": 10.657, "positions_angstrom": {"Lu": [[2.113, 1.663, 4.274], [5.441, 6.928, 4.163]], "O": [[0.099, 1.017, 4.217], [5.027, 6.44, 10.306], [3.515, 0.152, 3.961], [5.716, 10.103, 7.605], [2.788, 1.073, 6.297], [8.262, 10.284, 6.794], [5.864, 4.729, 7.868], [5.247, 9.319, 2.577], [3.289, 6.629, 4.478], [9.935, 3.291, 3.128], [3.014, 6.83, 7.696], [9.318, 6.088, 3.338], [5.601, 1.491, 2.722], [1.028, 3.23, 5.486], [5.994, 4.118, 2.176], [0.759, 6.568, 6.688], [7.082, 6.784, 2.565], [3.347, 3.393, 3.992], [0.399, 3.69, 8.506], [6.415, 0.708, 10.357], [7.53, 3.855, 4.191], [8.188, 1.167, 4.675], [2.935, 4.772, 9.618], [7.821, 8.958, 4.499], [9.868, 8.038, 0.856], [8.523, 9.34, 9.321], [5.179, 5.023, 5.017], [1.764, 1.257, 2.115], [4.986, 9.14, 10.31], [0.138, 2.692, 0.577], [2.255, 4.274, 1.578], [5.716, 2.749, 5.827], [10.265, 1.415, 6.692], [7.451, 9.272, 1.528], [7.367, 6.549, 5.578], [3.022, 1.95, 8.989], [2.721, 7.509, 10.253], [9.574, 4.946, 0.981], [9.293, 4.71, 5.926], [2.789, 4.058, 7.101], [1.449, 6.734, 1.757], [1.031, 5.619, 4.147], [8.037, 2.814, 6.823], [0.142, 9.598, 6.572], [2.493, 10.226, 0.035], [8.899, 1.507, 9.404], [0.434, 8.862, 9.012], [4.098, 1.349, 0.575], [8.031, 1.428, 1.734], [10.431, 8.198, 4.257], [0.844, 0.935, 8.872], [5.192, 8.283, 5.776], [0.296, 6.345, 9.656], [2.099, 9.089, 2.292], [7.533, 6.897, 10.655], [7.596, 3.727, 0.216], [4.454, 6.796, 2.099], [10.44, 0.081, 0.572], [3.324, 9.483, 7.981], [8.957, 7.588, 7.274], [5.453, 1.848, 8.232], [5.186, 3.774, 10.27], [5.877, 0.168, 5.103], [8.56, 5.23, 8.892], [2.397, 8.868, 5.408], [9.275, 10.15, 2.929], [6.328, 7.353, 8.233]], "Zr": [[3.639, 10.466, 2.011], [2.664, 4.847, 5.173], [8.882, 8.032, 2.613], [0.489, 4.835, 2.237], [9.913, 10.535, 8.233], [6.671, 5.262, 9.693], [9.632, 6.571, 5.553], [7.043, 4.546, 6.163], [1.638, 8.427, 7.274], [9.552, 2.781, 5.248], [1.495, 5.434, 8.406], [1.188, 8.568, 0.381], [1.776, 1.468, 10.654], [5.896, 7.852, 1.065], [9.184, 7.276, 9.407], [7.048, 8.467, 6.719], [1.768, 7.676, 3.735], [5.389, 3.223, 3.926], [4.088, 10.05, 5.844], [1.451, 2.193, 7.347], [4.297, 3.527, 8.47], [3.213, 5.855, 0.774], [7.008, 10.638, 3.294], [4.572, 0.296, 9.3], [6.042, 2.365, 0.851], [9.571, 10.189, 5.056], [7.985, 4.781, 2.371], [10.213, 1.304, 2.24], [9.47, 3.48, 9.881], [8.284, 0.001, 0.156], [4.432, 7.779, 8.78], [6.764, 1.2, 6.685]]}}, "structure_relaxed_by_dft": {"cubic_cell_side_angstrom": 10.644, "positions_angstrom": {"Lu": [[2.121, 1.673, 4.253], [5.45, 6.945, 4.16]], "O": [[0.096, 1.024, 4.2], [5.02, 6.439, 10.279], [3.506, 0.123, 3.964], [5.729, 10.047, 7.649], [2.784, 1.074, 6.295], [8.256, 10.27, 6.791], [5.853, 4.721, 7.859], [5.24, 9.287, 2.604], [3.287, 6.614, 4.467], [9.891, 3.297, 3.104], [3.029, 6.816, 7.688], [9.311, 6.076, 3.317], [5.571, 1.486, 2.74], [1.016, 3.238, 5.462], [5.994, 4.105, 2.186], [0.795, 6.533, 6.648], [7.074, 6.773, 2.567], [3.349, 3.419, 4.001], [0.388, 3.689, 8.486], [6.388, 0.705, 10.357], [7.54, 3.83, 4.204], [8.169, 1.165, 4.672], [2.936, 4.777, 9.585], [7.798, 8.953, 4.498], [9.857, 8.035, 0.847], [8.508, 9.319, 9.307], [5.222, 5.025, 5.017], [1.763, 1.26, 2.113], [4.974, 9.127, 10.313], [0.111, 2.68, 0.57], [2.243, 4.252, 1.538], [5.713, 2.748, 5.852], [10.252, 1.396, 6.666], [7.432, 9.259, 1.523], [7.39, 6.555, 5.576], [3.005, 1.964, 8.97], [2.733, 7.514, 10.221], [9.562, 4.956, 0.948], [9.291, 4.703, 5.929], [2.777, 4.045, 7.089], [1.445, 6.719, 1.737], [1.01, 5.633, 4.126], [8.035, 2.808, 6.835], [0.154, 9.578, 6.556], [2.497, 10.231, 0.021], [8.867, 1.493, 9.376], [0.443, 8.86, 8.996], [4.086, 1.363, 0.572], [8.008, 1.415, 1.734], [10.419, 8.199, 4.237], [0.834, 0.948, 8.868], [5.176, 8.262, 5.828], [0.313, 6.363, 9.626], [2.114, 9.072, 2.273], [7.521, 6.882, 0.016], [7.585, 3.704, 0.218], [4.44, 6.783, 2.091], [10.425, 0.07, 0.569], [3.311, 9.481, 7.97], [8.986, 7.577, 7.274], [5.44, 1.831, 8.241], [5.175, 3.781, 10.257], [5.868, 0.157, 5.132], [8.546, 5.215, 8.877], [2.386, 8.841, 5.4], [9.254, 10.134, 2.92], [6.372, 7.316, 8.248]], "Zr": [[3.644, 10.449, 2.005], [2.617, 4.858, 5.178], [8.866, 8.028, 2.592], [0.482, 4.834, 2.212], [9.911, 10.518, 8.222], [6.657, 5.26, 9.678], [9.627, 6.556, 5.532], [7.047, 4.552, 6.171], [1.638, 8.404, 7.269], [9.517, 2.777, 5.233], [1.487, 5.421, 8.381], [1.196, 8.561, 0.358], [1.774, 1.49, 0.004], [5.887, 7.836, 1.063], [9.164, 7.269, 9.405], [7.065, 8.455, 6.729], [1.77, 7.669, 3.718], [5.392, 3.229, 3.948], [4.068, 10.031, 5.843], [1.439, 2.191, 7.334], [4.285, 3.524, 8.455], [3.211, 5.851, 0.754], [6.987, 10.621, 3.311], [4.539, 0.287, 9.3], [6.017, 2.368, 0.861], [9.571, 10.181, 5.049], [7.991, 4.759, 2.367], [10.179, 1.294, 2.222], [9.442, 3.469, 9.849], [8.242, 0.003, 0.14], [4.456, 7.783, 8.737], [6.752, 1.197, 6.715]]}}, "run_times": ["melt and quench on the learned potential PET-MAD-S 1.6 (with VASP's single points, to correct its pressure), 6 runs (99 to 101 atoms): 3,101 to 10,589 s each on 4 vCPUs (AMD EPYC, Intel Xeon).", "r²SCAN+rVV10 relaxation in VASP, 6 runs (99 to 101 atoms): 730 to 2,190 s each on 16 vCPUs (AMD EPYC, Intel Xeon).", "r²SCAN response to a field in VASP, 4 runs (101 atoms): 1,786 to 3,757 s each on 16 vCPUs (AMD EPYC, Intel Xeon).", "r²SCAN+rVV10 force constants in VASP, 4 runs (101 atoms): 625 to 1,083 s each on 16 vCPUs (AMD EPYC, Intel Xeon).", "r²SCAN+rVV10 elastic constants in VASP, 6 runs (99 to 101 atoms): 938 to 2,087 s each on 16 vCPUs (AMD EPYC, Intel Xeon).", "HSE06 levels in VASP, 4 runs (101 atoms): 152 to 342 s each on 16 vCPUs (AMD EPYC).", "r²SCAN optical spectrum in VASP, 4 runs (101 atoms): 437 to 1,288 s each on 16 vCPUs (AMD EPYC, Intel Xeon)."]}